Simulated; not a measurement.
{"formula": "Pd6AuSb2", "space_group": "C2/m", "property": "relaxed structure and formation energy", "method": {"name": "r²SCAN", "program": "dft", "known_error": "On compounds other than oxides and halides in our tests, it missed measured formation enthalpies by 0.06 eV per atom and volumes by 1.6% on average. Its competing phases and elements may have used any of our builds. Put on one zero, their energies agreed within 0.13 meV per atom in nine of ten, but about one magnetic run in fifty ended in another state."}, "notes": ["A learned potential took the relaxation's first steps, and DFT finished it. No distortion of lower symmetry was looked for, except any that an order of spins or orbitals brings, so the crystal may be unstable against one.", "The values with spin–orbit coupling rest on a further run, with no atom moved. All the others leave it out.", "The hull is built from a list of measured and predicted phases of these elements, in the same method. Most of those were relaxed by a learned potential and then loosely by DFT, which in a few left the potential's cell as it was.", "In our tests the cohesive energies of 22 transition metals missed by 0.4 eV per atom on average, and a compound carries its elements' errors in proportion.", "The states at the Fermi level are averaged over about 0.1 eV.", "A label such as Pd1 counts that element's sites, in the structure's order.", "The formation energy is relative to fcc Pd (ferromagnetic in r²SCAN, unlike the real metal; the moments lower that metal by about 10 meV per Pd atom), fcc Au and rhombohedral Sb.", "Our list of phases has no other structure of this formula, so none was compared."], "structure": {"cell": {"a": 8.881, "b": 4.009, "c": 8.623, "beta": 101.58}, "sites": [["Pd", "4i", 0.0146, 0, 0.3241], ["Pd", "4i", 0.3245, 0, 0.1084], ["Pd", "4i", 0.3435, 0, 0.4454], ["Au", "2a", 0, 0, 0], ["Sb", "4i", 0.3029, 0, 0.7476]], "relaxed_in": "r²SCAN", "before_relaxation": {"source": "a calculated one from the Alexandria database", "space_group": "C2/m", "cell": {"a": 8.761, "b": 4.192, "c": 8.559, "beta": 102.53}, "sites": [["Pd", "4i", 0.0068, 0, 0.3291], ["Pd", "4i", 0.333, 0, 0.1066], ["Pd", "4i", 0.3397, 0, 0.4453], ["Au", "2a", 0, 0, 0], ["Sb", "4i", 0.3144, 0, 0.754]]}}, "values": {"formation_energy_eV_per_atom": -0.319, "energy_above_hull_meV_per_atom": 70, "cohesive_energy_eV_per_atom": 4.0, "band_gap_eV": 0.0, "states_at_fermi_level_per_eV_per_atom": 0.42, "unenhanced_sommerfeld_coefficient_mJ_per_K2_per_mol_of_atoms": 1.0, "density_g_per_cm3": 11.92, "volume_Å3_per_atom": 16.71, "magnetic_order": "none", "formation_energy_with_spin_orbit_eV_per_atom": -0.311, "band_gap_with_spin_orbit_eV": 0.0, "states_at_fermi_level_with_spin_orbit_per_eV_per_atom": 0.43, "dimensions_of_bonding": 3, "is_polar": false, "nearest_neighbours_Å": {"Pd–Sb": 2.7, "Pd–Au": 2.77}, "neighbours": {"Pd1": "3 Sb (2 at 2.73 and 1 at 2.76 Å), 1 Au at 2.77 Å and 8 Pd at 2.84 to 3.10 Å [cuboctahedron]", "Pd2": "4 Sb (2 at 2.72, 1 at 3.08 and 1 at 3.29 Å), 3 Au (2 at 2.81 and 1 at 2.85 Å) and 5 Pd (3 at 2.88 and 2 at 3.01 Å)", "Pd3": "3 Sb (1 at 2.70 and 2 at 2.76 Å) and 9 Pd at 2.75 to 2.92 Å [cuboctahedron]", "Au": "8 Pd (2 at 2.77, 4 at 2.81 and 2 at 2.85 Å) and 4 Sb at 3.21 Å [distorted cuboctahedron]", "Sb": "10 Pd at 2.70 to 3.29 Å and 2 Au at 3.21 Å"}, "lowest_mixture_of_other_formulas": [{"formula": "Pd20Sb7", "space_group": "R-3", "share_of_atoms": 0.656, "formation_energy_eV_per_atom": -0.439, "structure_is_from": "the Materials Project"}, {"formula": "Pd8Sb3", "space_group": "R-3c", "share_of_atoms": 0.191, "formation_energy_eV_per_atom": -0.45, "structure_is_from": "the Materials Project"}, {"formula": "Pd3Au8", "space_group": "C2/m", "share_of_atoms": 0.153, "formation_energy_eV_per_atom": -0.099, "structure_is_from": "Alexandria"}], "energy_above_that_mixture_meV_per_atom": 70}, "notes_on_the_results": {"notes": ["No lower state came from starting with parallel spins."]}, "run_times": {"relaxation_and_ground_state": ["The learned potential PET-MAD, first guess at the structure, which DFT may not use (9 atoms): 18 s on 4 vCPUs (AMD EPYC).", "r²SCAN single point, 2 runs (9 atoms): 21 s (240 k-points, light settings) and 24 s (72 k-points, spin-polarised) on 4 vCPUs (Intel Xeon).", "r²SCAN single point, 3 runs (9 atoms): from 7 s (576 k-points) to 9 s (240 k-points, spin-polarised, light settings) on 16 vCPUs (AMD EPYC), summing to 24 s.", "r²SCAN relaxation, 2 runs (9 atoms, 7 steps): 15 s (576 k-points) and 16 s (288 k-points) on 16 vCPUs (AMD EPYC).", "r²SCAN single point with band energies (9 atoms, 300 k-points, bands at 390 k-points): 14 s on 16 vCPUs (AMD EPYC).", "r²SCAN single point with density of states (9 atoms, 144 k-points, 1,152-point k-mesh for the density of states): 25 s on 16 vCPUs (Intel Xeon).", "r²SCAN+SOC single point with density of states (9 atoms, 144 k-points, 1,152-point k-mesh for the density of states): 40 s on 16 vCPUs (AMD EPYC).", "Together these used 40 vCPU-minutes."]}}